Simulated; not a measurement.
{"formula": "Cd5TeS4", "space_group": "I-4m2", "property": "point defect", "of": {"defect": "S on Te's site"}, "method": {"name": "DD-RSH-CAM supercell at one k-point, with the atoms held where r²SCAN+rVV10 left them after a search in PBEsol, and corrected for its size", "program": "VASP 6.6.1, with our DFT code for the band gap and the permittivities, and pydefect 0.10.1 for the correction"}, "notes": ["Charges from +2 to −2 were calculated, in a supercell of 50 atoms whose images lie 9.5 Å apart. There, at one mean-value k-point, away from Γ, VASP relaxed 16 defect structures with PBEsol, and then, with r²SCAN+rVV10, the best at each charge that the defect held. A relaxation stops, often at its first step in the second functional, once it is predicted to gain under 4 meV more in the first or 8 meV in the second, and that gain is counted. One that runs out of steps may have up to 50 meV left. The size correction (after Kumagai and Oba) uses a static permittivity of 9.4 to 9.6 by axis.", "An electron that might trap itself beside it wasn't sought. Only the nearest neighbours are listed, so longer bonds may be left out.", "The remaining notes are on the crystal's structure and ground state.", "Without spin–orbit coupling, a narrow gap in r²SCAN+rVV10 of a compound of Sb, Te, Hg or Tl can be too wide as well as too narrow.", "With spin–orbit coupling a gap in r²SCAN+rVV10 is usually too narrow, so it needn't be nearer the real one than the gap without."], "caution": "The crystal's structure or ground state is in some doubt; see the notes after the results.", "values": {"host_band_gap_eV": 1.76, "stable_charges": [0], "transition_levels": []}, "structure": {"cell": {"a": 4.256, "c": 29.538}, "sites": [["Cd", "2a", 0, 0, 0], ["Cd", "4e", 0, 0, 0.1896], ["Cd", "4e", 0, 0, 0.4056], ["Te", "2c", 0, 0.5, 0.25], ["S", "4f", 0, 0.5, 0.0472], ["S", "4f", 0, 0.5, 0.6418]], "relaxed_in": "r²SCAN+rVV10", "starting_structure": "a calculated one from the Materials Project"}, "ground_state": {"method": "r²SCAN+rVV10", "program": "our DFT code", "energy_above_hull_meV_per_atom": 23, "magnetic_order": "none"}, "notes_on_the_results": {"notes": ["VASP then ran DD-RSH-CAM on two of the defect's structures and on the perfect cell, with the atoms held. Those are the states that were stable in r²SCAN or might become so, and the hybrid hasn't tested any other charge. The valence-band top is the perfect cell's highest level, moved by r²SCAN's step from its k-point to the true top, and the gap of 1.8 eV is DD-RSH-CAM's by our DFT code. These values leave out spin–orbit coupling, which narrows the ground state's gap by 0.15 eV. DD-RSH-CAM's share of exact exchange falls from 100% at short range to 17% at long range, which is the inverse of the crystal's electronic permittivity, and is half way between at 0.4 Å.", "The defect is neutral at every Fermi level, with no level found in the gap. No positive state was found to be stable in the gap (though the crossing (+1/0) lies only 0.11 eV inside the valence band). No negative state was found to be stable in the gap.", "Counting from the valence-band top, the study from r²SCAN+rVV10's energies, in HSE06's gap of 1.4 eV, has no level in the gap.", "At a charge of 0, it has 4 Cd at 2.56 Å, where Te had 4 Cd at 2.78 Å.", "The remaining notes are on the crystal's structure and ground state.", "Learned potentials relaxed some other structures of this formula and put them higher, and DFT didn't calculate them, so one may still be lower."], "on_the_method": {"known_error": "This sort of defect wasn't checked systematically, but donors' levels deeper than 0.1 eV were 0.4 eV from measured ones on average, and anion vacancies' 0.2 eV."}}, "run_times": {"this_property": ["Our DFT code, r²SCAN DFPT permittivity and Born charges with their ground state (10 atoms, 100 k-points, 675-point k-mesh for the density and further k-points of its own for the field's response): 73 s on 16 vCPUs (AMD EPYC).", "Our DFT code, RPA@r²SCAN dielectric matrix at one q-point with its ground state (10 atoms, 9 k-points, 1,116 empty bands, 150 eV screening cutoff): 52 s on 16 vCPUs (AMD EPYC).", "Our DFT code, DD-RSH-CAM single point (10 atoms, 81 k-points): 2.3 min on 16 vCPUs (AMD EPYC).", "Our DFT code, DD-RSH-CAM's screened stand-in single point with band energies (10 atoms, 81 k-points, bands at 1 k-point): 2.5 min on 16 vCPUs (AMD EPYC).", "Our DFT code, r²SCAN single point, 2 runs (10 atoms): 16 s (49 k-points) and 19 s (144 k-points) on 4 vCPUs.", "Our DFT code, r²SCAN single point with band energies, 2 runs (10 atoms, 100 k-points): 25 s (bands at 16 k-points) and 37 s (bands at 75 k-points) on 4 vCPUs (AMD EPYC).", "Our DFT code, HSE06 single point with band energies (10 atoms, 81 k-points, bands at 1 k-point): 1.8 min on 16 vCPUs (Intel Xeon).", "Our DFT code, r²SCAN single point with band energies (10 atoms, 81 k-points, bands at 4 k-points): 7 s on 4 vCPUs (AMD EPYC 9R45).", "Our DFT code, r²SCAN DFPT Γ-point phonons, permittivity and Born charges with their ground state (10 atoms, 100 k-points, 675-point k-mesh for the density and further k-points of its own for the field's response): 9 s on one H100 GPU.", "pydefect, finite-size charge corrections, 15 runs: 2 to 4 s each on 4 vCPUs (AMD EPYC), summing to 33 s.", "Its runs, timed or not, include those on the perfect crystal, and the semilocal search for the defect's structures."]}}